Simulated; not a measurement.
{"formula": "H3TeSBr3", "space_group": "P1", "property": "orbital make-up of the electronic states", "method": {"name": "r²SCAN+rVV10, with Löwdin's projections of the states", "program": "our DFT code", "known_error": "In our tests on 61 crystals, our DFT code and VASP agreed within 0.05 eV on a centre and 1 point on a share nine times in ten, but another choice of orbitals often changes a share by 10 to 60% of itself, and typically moves a centre by 0.1 eV, or by 0.3 for an early metal's d and 0.7 for a metal's p."}, "notes": ["Our DFT code projects the states on free atoms' orbitals, made orthogonal by Löwdin's method, and our own script averages over energy, so counts and shares are approximate.", "A shell's centre is the mean energy of the middle 80% of its filled states, over all its element's atoms, and its marks are the means around their 10% and 90% points. Its count includes its share of the bonds, so a formally empty shell has one too.", "The shares of the highest filled and the lowest empty state are means over any states that are degenerate with them. Those within 0.3 eV can differ, since a flatter band nearby can outweigh that state.", "The rest of the states lies in shells that aren't named, such as most elements' outer s, or in no orbital, as between the atoms.", "These states are calculated without spin–orbit coupling, which would split Br 4p and Te 5p.", "The remaining notes are on the crystal's structure and ground state.", "The gap in r²SCAN+rVV10 is typically 20 to 30% too narrow, by our tests."], "caution": "The crystal's structure or ground state is in some doubt; see the notes after the results.", "structure": {"cell": {"a": 6.334, "b": 9.302, "c": 13.277, "alpha": 107.1, "beta": 84.29, "gamma": 87.78}, "sites": [["H", "1a", 0, 0, 0], ["H", "1a", 0.1367, 0.5483, 0.4877], ["H", "1a", 0.2354, 0.1192, 0.4415], ["H", "1a", 0.2712, 0.7325, 0.4556], ["H", "1a", 0.32, 0.1042, 0.2873], ["H", "1a", 0.4451, 0.5333, 0.4381], ["H", "1a", 0.3054, 0.5151, -0.0954], ["H", "1a", 0.518, 0.6648, -0.0892], ["H", "1a", 0.5977, 0.4678, -0.0621], ["H", "1a", 0.755, -0.0144, 0.916], ["H", "1a", 1.0049, 0.1211, 0.3508], ["H", "1a", 1.0589, 0.9027, 0.8409], ["Te", "1a", 0.6062, 0.9554, 0.1759], ["Te", "1a", 0.8957, 0.5489, 0.6389], ["Te", "1a", 0.8748, 0.0552, 0.6541], ["Te", "1a", 0.864, 0.4716, 0.1053], ["S", "1a", 0.181, 0.2039, 0.3735], ["S", "1a", 0.2651, 0.577, 0.403], ["S", "1a", 0.5122, 0.5117, 0.8602], ["S", "1a", 0.9569, 0.0383, 0.9128], ["Br", "1a", -0.0161, 0.649, -0.0113], ["Br", "1a", 0.2323, 0.3271, 0.0645], ["Br", "1a", 0.276, -0.0312, 0.5271], ["Br", "1a", 0.4459, 0.9196, -0.0195], ["Br", "1a", 0.4557, 0.6911, 0.1668], ["Br", "1a", 0.5179, 0.1331, 0.7841], ["Br", "1a", 0.7181, 0.2718, 0.2239], ["Br", "1a", 0.7596, 0.7595, 0.5501], ["Br", "1a", 0.768, 0.9513, 0.3516], ["Br", "1a", 0.6109, 0.3699, 0.542], ["Br", "1a", 1.0305, 0.3236, 0.7334], ["Br", "1a", 1.2234, 0.7172, 0.7276]], "relaxed_in": "r²SCAN+rVV10", "starting_structure": "a calculated one from the Alexandria database"}, "values": {"filled_shells": {"H 1s": {"electrons_per_atom": 0.6, "centre_eV": -7.14, "lower_mark_eV": -7.6, "upper_mark_eV": -5.0}, "Te 5s": {"electrons_per_atom": 2.0, "centre_eV": -10.57, "lower_mark_eV": -13.8, "upper_mark_eV": -4.6}, "Te 5p": {"electrons_per_atom": 3.5, "centre_eV": -2.83, "lower_mark_eV": null, "upper_mark_eV": -0.2}, "S 3p": {"electrons_per_atom": 4.1, "centre_eV": -6.11, "lower_mark_eV": null, "upper_mark_eV": -2.7}, "Br 4p": {"electrons_per_atom": 5.4, "centre_eV": -2.45, "lower_mark_eV": -4.7, "upper_mark_eV": -1.3}}, "shares_within_0.3_eV_of_the_valence_band_top_percent": {"Te 5p": 62, "Br 4p": 33, "S 3p": 2, "H 1s": 1, "the rest": 1}, "shares_within_0.3_eV_of_the_conduction_band_bottom_percent": {"Te 5p": 57, "Br 4p": 34, "S 3p": 1, "H 1s": 1, "Te 5s": 1, "the rest": 7}, "shares_of_the_highest_filled_state_percent": {"Te 5p": 60, "Br 4p": 36, "S 3p": 1, "H 1s": 1, "Te 5s": 1, "the rest": 2}, "shares_of_the_lowest_empty_state_percent": {"Te 5p": 59, "Br 4p": 32, "H 1s": 1, "S 3p": 1, "the rest": 7}}, "ground_state": {"method": "r²SCAN+rVV10", "program": "our DFT code", "energy_above_hull_meV_per_atom": 57, "magnetic_order": "none"}, "notes_on_the_results": {"notes": ["Part of Te 5p lies far down, among the s bands, which pull its lower mark down to −7.7 eV, so that isn't given as a value.", "Part of S 3p lies far down, among the s bands, which pull its lower mark down to −7.5 eV, so that isn't given as a value.", "Energies are from the valence-band top, and states are counted down to −12 eV, or −17 for Te 5s, Te 5p, S 3p and Br 4p. A shell may have gaps between its marks, so its centre is a mean and needn't be a level. Weight in a distant band can pull a mark far out, and the centre too.", "The remaining notes are on the crystal's structure and ground state.", "The crystal's relaxation moved far from the starting structure."]}, "run_times": {"this_property": ["Our DFT code, r²SCAN+rVV10 single point with density of states (32 atoms, 36 k-points, 315-point k-mesh for the density of states): 8.1 min on 16 vCPUs (Intel Xeon)."]}}